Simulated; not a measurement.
{"property": "core-level binding energies and their shifts (XPS)", "surface": "bare Rh(111)", "species": "SiMe3(OMe) (methoxytrimethylsilane), adsorbed whole. Its O is bonded to 1 Rh of the surface.", "structure_from": "r²SCAN+rVV10 in our DFT code relaxed it, after a search with a learned potential. It's the lowest structure found in which the adsorbate stays whole, and its reactions, which may lead lower, weren't searched for. In that functional it lies at -1.03 eV from the clean slab and the free adsorbate.", "series": ["Core levels after adsorption of trimethylsilyl compounds, Me3SiX, on bare Rh(111), changing the group X", "Core levels after adsorption of SiMe3(OMe) on the close-packed faces of bare metals, changing the metal"], "slab": "The slab was cut from the bulk crystal, with 4 atomic layers. The lowest 2 are held at the bulk's places. Here its cell has 64 Rh, Si, 4 C, 12 H and O in all, on 0.99 nm², which makes 1.01 of the added species per nm².", "definition": "A binding energy is the energy that takes one electron out of that atom's core shell, with the other electrons relaxed and the nuclei held, as in the main line of an X-ray photoelectron spectrum (XPS). It counts from the Fermi level. For a shift from a gas, the clean face's work function is added. A shift is this line less the other, so that a positive one is a higher binding energy. Its initial-state part is the change in the depth of the shell's Kohn–Sham level without a hole, and its final-state part is the rest, which is negative where the hole is better screened. Satellites, multiplets and vibrations are left out.", "method": "Plane-wave PAW DFT in VASP 6.6.1, in r²SCAN, RPBE and PBEsol, all on that one structure, with a cutoff of 450 eV, real-space projectors, Gaussian smearing of 0.15 eV, a Γ-centred 3×3 mesh, and the Coulomb kernel cut off across the vacuum. The PAW files are Rh, Si_GW, C, H and O. Each energy is the difference of two self-consistent total energies, with and without the hole (ΔSCF). The hole is spherical and has no spin, and the rest of the core is frozen. The runs have no spin. The electron goes to the Fermi level. Our own classical correction, for a charge and its mirror image with the calculated dipole, takes out the repulsion of the hole's periodic images. Charges are Bader's, from critic2, and count the hole's own. They're only a rough guide to a shift, since a hole makes its atom's basin swell, and the border between two atoms of one element moves easily. So a species' gain of Bader electrons overstates what the hole draws from the slab, most of all where its atom is bonded to the surface. A bond here is a distance within about 0.4 Å of the sum of two covalent radii.", "scale": "The calculation gives only differences, so each functional is made to match one measured line of each element, which no shift depends on: Si 2p3/2 at 107.1 eV in SiH4 gas (our estimate from the 107.3 eV that Ozaki et al., 2016 give for Si 2p, which we take for the doublet's centre); O 1s at 539.9 eV in H2O gas (as given by Ozaki et al., 2016); C 1s at 290.84 eV in CH4 gas (as given by Wang and Chong, 2025); Rh 3d5/2 at 307.2 eV from the Fermi level in rhodium (as given by the X-Ray Data Booklet).", "known_errors": "Our lab check was on faces of metals, clean and with atoms or small molecules. r²SCAN missed 19 measured shifts of the substrate's own top atoms by 0.07 eV on average, or 20% of their mean size (RPBE by 0.06 eV and PBEsol by 0.06 eV), and by 0.1 at most, and had the right sign in 15 of the 15 of 0.2 eV or more. It missed 34 binding energies by 0.20 eV on average, or 0.05% (RPBE by 0.26 eV and PBEsol by 0.27 eV), and by 0.7 at most. In a change of those from one species or surface to another it missed by 0.29 eV, or 23% of the changes' mean size. That met our own marks. It had no case like this one, with such a species on this sort of substrate, so these values' errors may be larger. On the molecules by which we chose the PAW files, r²SCAN's shifts differed on average from those of all-electron PySCF, whose whole core relaxes, by 0.18 eV for Si (7%; 6 molecules; 0.11 eV in the final-state part alone), 0.03 eV for O (2%; 8 molecules; 0.05 eV in the final-state part alone) and 0.05 eV for C (1%; 10 molecules; 0.03 eV in the final-state part alone). No all-electron calculation has tested the frozen core of Rh. In tests on Al, Cu or Ru, a line moved by 0.02 eV on average and 0.07 at most with the holes twice as far apart, at the same coverage (6 holes, in PBEsol); by 0.01 eV on average and 0.02 at most with a finer k-mesh (6 holes, in PBEsol); by 0.04 eV on average and 0.14 at most with a cutoff of 600 eV and exact projectors (6 holes, in r²SCAN). At the top of a tall species the holes' distance moved one by 0.11 eV. No thicker slab of a metal was tested. No shift of a surface species from a free molecule was checked against measurements, and such a one also has the error of the face's vacuum level. The lines are for this coverage, and include the field of the species in the other cells. In three PBEsol tests outside metals, a quarter of the coverage moved a line by 0.14 to 0.37 eV, or 14 to 27% of the species' change to the vacuum level. A line also depends on its structure: bonds 0.02 Å shorter moved one molecule's Hf 4f by 0.22 eV.", "substrate": {"about": "Its own lines are of a hole in a supercell of 64 atoms of the bulk crystal, at the slab's calculated lattice. The scales' crystals have lattices of their own, so even a pure metal's line can differ a little from the one that sets its scale.", "binding_energy_eV": {"Rh 3d5/2": {"r²SCAN": 307.22, "RPBE": 307.22, "PBEsol": 307.22}}, "clean_face's_work_function_eV": {"r²SCAN": 5.14, "RPBE": 4.97, "PBEsol": 5.29}, "work_function_with_the_species_in_r²SCAN_eV": 3.9}, "lines": [{"line": "Si 2p3/2", "atom": "Si1", "which_is": "Si in SiMe3(OMe), bonded to O and 3 C", "atoms_like_it_with_itself": 1, "bond_lengths_ang": {"O": [1.7], "C": [1.85, 1.86, 1.87]}, "height_over_the_clean_face's_outermost_heavy_atom_ang": 3.5, "doubt": "With a hole in every cell the work function is under 2 eV, so the species probably draws too many electrons. In one such test, putting the holes twice as far apart cut those by 30%, and the line by 0.11 eV.", "binding_energy_eV": {"r²SCAN": 101.11, "RPBE": 101.05, "PBEsol": 100.91}, "shifts": [{"from": "free SiMe3(OMe)'s Si bonded to O and 3 C", "eV": {"r²SCAN": -0.07, "RPBE": -0.21, "PBEsol": -0.11}, "initial-state_part_in_r²SCAN_eV": 1.66, "final-state_part_in_r²SCAN_eV": -1.73}], "in_r²SCAN": {"bader_charge_without_and_with_the_hole_e": [2.89, 2.19], "species'_gain_of_bader_electrons_with_the_hole": 0.35, "correction_for_the_hole's_images_already_included_eV": -0.15}}, {"line": "O 1s", "atom": "O2", "which_is": "O in SiMe3(OMe), bonded to C and Si, and to Rh of the surface", "atoms_like_it_with_itself": 1, "bond_lengths_ang": {"C": [1.43], "Si": [1.7], "surface Rh": [2.31]}, "height_over_the_clean_face's_outermost_heavy_atom_ang": 2.4, "binding_energy_eV": {"r²SCAN": 532.27, "RPBE": 532.2, "PBEsol": 532.22}, "shifts": [{"from": "free SiMe3(OMe)'s O bonded to C and Si", "eV": {"r²SCAN": -0.18, "RPBE": -0.33, "PBEsol": -0.17}, "initial-state_part_in_r²SCAN_eV": 2.35, "final-state_part_in_r²SCAN_eV": -2.53}], "in_r²SCAN": {"bader_charge_without_and_with_the_hole_e": [-1.34, -0.81], "species'_gain_of_bader_electrons_with_the_hole": 0.35, "correction_for_the_hole's_images_already_included_eV": -0.07}}, {"line": "C 1s", "atom": "C3", "which_is": "C in SiMe3(OMe), bonded to 3 H and O", "atoms_like_it_with_itself": 1, "bond_lengths_ang": {"H": [1.09, 1.09, 1.1], "O": [1.43]}, "height_over_the_clean_face's_outermost_heavy_atom_ang": 2.8, "binding_energy_eV": {"r²SCAN": 285.98, "RPBE": 285.89, "PBEsol": 285.76}, "shifts": [{"from": "free SiMe3(OMe)'s C bonded to 3 H and O", "eV": {"r²SCAN": -1.02, "RPBE": -1.16, "PBEsol": -1.02}, "initial-state_part_in_r²SCAN_eV": 1.51, "final-state_part_in_r²SCAN_eV": -2.53}], "in_r²SCAN": {"bader_charge_without_and_with_the_hole_e": [0.44, -0.63], "species'_gain_of_bader_electrons_with_the_hole": 0.39, "correction_for_the_hole's_images_already_included_eV": -0.06}}, {"line": "C 1s", "atom": "C4", "which_is": "C in SiMe3(OMe), bonded to 3 H and Si", "atoms_like_it_with_itself": 3, "bond_lengths_ang": {"H": [1.09, 1.1, 1.11], "Si": [1.85]}, "height_over_the_clean_face's_outermost_heavy_atom_ang": 3.0, "binding_energy_eV": {"r²SCAN": 283.8, "RPBE": 283.8, "PBEsol": 283.69}, "shifts": [{"from": "free SiMe3(OMe)'s C bonded to 3 H and Si", "eV": {"r²SCAN": -0.88, "RPBE": -1.01, "PBEsol": -0.88}, "initial-state_part_in_r²SCAN_eV": 1.41, "final-state_part_in_r²SCAN_eV": -2.29}], "in_r²SCAN": {"bader_charge_without_and_with_the_hole_e": [-0.78, -1.45], "species'_gain_of_bader_electrons_with_the_hole": 0.34, "range_of_the_like_atoms'_initial-state_shifts_from_this_one_eV": [-0.12, 0.04], "correction_for_the_hole's_images_already_included_eV": -0.09}}, {"line": "Rh 3d5/2", "atom": "Rh5", "which_is": "surface Rh bonded to 9 Rh, and to O of the species", "atoms_like_it_with_itself": 1, "bond_lengths_ang": {"Rh": "2.69 to 2.72", "species O": [2.31]}, "height_over_the_clean_face's_outermost_heavy_atom_ang": 0.1, "binding_energy_eV": {"r²SCAN": 306.92, "RPBE": 306.88, "PBEsol": 306.91}, "shifts": [{"from": "the substrate's own line", "eV": {"r²SCAN": -0.3, "RPBE": -0.34, "PBEsol": -0.31}, "initial-state_part_in_r²SCAN_eV": -0.35, "final-state_part_in_r²SCAN_eV": 0.05}], "in_r²SCAN": {"bader_charge_without_and_with_the_hole_e": [0.09, -0.03], "correction_for_the_hole's_images_already_included_eV": 0.0}}], "agreement_of_the_functionals": {"shifts_whose_sign_they_agree_on": 4, "shifts_whose_sign_they_disagree_on": 0, "other_shifts_within_0.1_eV_of_zero_in_one_or_more": 1, "their_mean_span": "0.12 eV, or 25% of the shifts' mean size"}, "clean_face's_top_atoms'_binding_energies_in_r²SCAN_eV": ["Rh bonded to 9 Rh, 0.0 Å deep: 306.79", "Rh bonded to 12 Rh, 2.2 Å deep: 307.41"], "structure": {"about": "In Å, with z along the outward normal. The atoms with lines are numbered, and the rest of the species and the slab's nearest atoms follow.", "cell_ang": [[10.714, 0.0, 0.0], [-5.357, 9.279, 0.0], [0.0, 0.0, 23.0]], "atoms": ["Si1 0.00 0.00 0.00", "O2 -1.07 0.77 -1.06", "C3 -1.63 2.03 -0.63", "C4 0.03 -1.80 -0.42", "Rh5 -0.95 0.60 -3.37", "H 0.44 -2.38 0.41", "H 0.69 -2.03 -1.28", "H -0.96 -2.20 -0.65", "C 1.68 0.78 -0.12", "H 1.64 1.87 -0.04", "H 2.33 0.41 0.68", "H 2.18 0.55 -1.07", "C -0.67 0.20 1.73", "H -0.09 -0.43 2.40", "H -1.72 -0.12 1.80", "H -0.60 1.22 2.11", "H -2.00 1.94 0.39", "H -2.48 2.27 -1.28", "H -0.88 2.83 -0.70", "Rh 0.39 -1.74 -3.46", "Rh -2.30 2.92 -3.48", "Rh 1.74 0.59 -3.47", "Rh 0.40 2.93 -3.48", "Rh -3.65 0.58 -3.48", "Rh -2.31 -1.74 -3.48", "Rh -0.95 -0.95 -5.60", "Rh 0.38 1.36 -5.60", "Rh -2.29 1.36 -5.61", "Rh -3.63 5.23 -3.48", "Rh -7.64 -1.73 -3.47", "Rh -6.31 0.59 -3.47", "Rh 4.40 5.22 -3.48", "Rh 5.74 2.91 -3.47", "Rh 3.07 2.92 -3.47"]}, "run_times": ["the ground state of a slab in VASP, in PBEsol and then RPBE and then r²SCAN (82 atoms): 2,580 s on 16 vCPUs (AMD EPYC).", "a core hole of a slab in VASP, in PBEsol and then RPBE and then r²SCAN, 5 runs (82 atoms): 2,228 to 3,414 s each on 16 vCPUs (AMD EPYC, Intel Xeon)."]}